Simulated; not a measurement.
{"formula": "Na2MnSiO4", "space_group": "Pc", "property": "magnetic ordering temperature, exchange couplings and magnons", "method": {"name": "r²SCAN+U (U = 1.7 eV on Mn) fit to collinear orders' energies, with a classical Monte Carlo", "program": "The DFT code and UppASD 6.0.2", "known_error": "On oxides and fluorides with a U it was mostly too low, and came within a quarter of the measured ordering temperature for 7 of 9 in our first test but only 1 of 11 in a second, where it gave 0.1 to 2 times the measured one, and it was far too high for a ferromagnetic iodide."}, "notes": ["These values belong to the calculated collinear order, which may well not be the real one, and another order would have others.", "The couplings are from the energies of collinear orders, with the relaxed crystal held. 17 runs were made, in cells of up to 32 atoms. The k-meshes have 24 to 48 points.", "The Curie–Weiss temperature is much rougher than an ordering temperature, and can have the wrong sign where couplings compete.", "A coupling's neighbours are the number of such pairs that an atom of its first site has, on average.", "With the same couplings, quantum spins S would have mean-field and Curie–Weiss temperatures (S + 1)/S times as large as these classical ones.", "With a U the couplings and magnons may still be too strong. Classical spins order too low, which can hide that in the temperature.", "The remaining notes are on the crystal's structure and ground state.", "In our tests on oxides of divalent Mn or Ni, the gap in r²SCAN with a U was mostly too narrow, by up to 1.8 eV.", "r²SCAN+U can choose the wrong magnetic order, or give one to a crystal that really has none."], "caution": "Some of these results are doubtful; see the notes after them.", "values": {"neel_temperature_K": 2.1, "mean_field_temperature_K": 4.7, "curie_weiss_temperature_K": -6.0, "model_keeps_the_order": null, "magnon_bandwidth_meV": null, "mean_spins_with_what_they_induce_μB": {"Mn": 5.0}, "chief_couplings": [{"pair": "Mn–Mn", "distance_Å": 4.83, "neighbours": 2, "spins": "parallel", "J_meV": -0.08}, {"pair": "Mn–Mn", "distance_Å": 4.85, "neighbours": 2, "spins": "opposed", "J_meV": -0.06}, {"pair": "Mn–Mn", "distance_Å": 5.33, "neighbours": 2, "spins": "opposed", "J_meV": -0.46}, {"pair": "Mn–Mn", "distance_Å": 5.64, "neighbours": 2, "spins": "opposed", "J_meV": -0.13}, {"pair": "Mn–Mn", "distance_Å": 5.67, "neighbours": 2, "spins": "opposed", "J_meV": -0.05}, {"pair": "Mn–Mn", "distance_Å": 5.67, "neighbours": 2, "spins": "parallel", "J_meV": -0.01}, {"pair": "Mn–Mn", "distance_Å": 6.97, "neighbours": 2, "spins": "opposed", "J_meV": 0.01}]}, "structure": {"cell": {"a": 5.327, "b": 5.636, "c": 8.753, "beta": 127.24}, "sites": [["Na", "2a", 0, 0.1642, 0], ["Na", "2a", 0.2517, 0.3187, 0.7554], ["Mn", "2a", 0.7369, 0.3181, 0.2472], ["Si", "2a", 0.4858, 0.1843, 0.5016], ["O", "2a", 0.1601, 0.2036, 0.4811], ["O", "2a", 0.4206, 0.2959, 0.3075], ["O", "2a", 0.5884, 0.0953, 0.0224], ["O", "2a", 0.7641, 0.3312, 0.6946]], "relaxed_in": "r²SCAN+U (U = 1.7 eV on Mn)", "starting_structure": "a calculated one from the Open Quantum Materials Database"}, "ground_state": {"method": "r²SCAN+U", "program": "dft", "energy_above_hull_meV_per_atom": 0, "magnetic_order": "antiferromagnetic"}, "notes_on_the_results": {"notes": ["They are fitted to E = −Σ J e·e over pairs of unit vectors, so a positive J favours parallel spins. There are 7 couplings, out to 7.0 Å, which take in those of longer bonds. The fit misses the energies by 0.01 meV per spin, where those energies span 1.4 meV per spin.", "All of one atom's couplings add up to: Mn +1.21 meV. In such a sum each counts as positive where it favours this order. In the model, parallel spins lie 1.4 meV per spin above this order, with the structure held.", "Cooled in UppASD, the model ends in a spiral or canted state, under 0.01 meV per spin below this order. That gain is 0.6% of the cooled state's energy. In that state the Mn–Mn pairs at 4.83 Å that are parallel in this order have a mean cosine of +0.42, and the Mn–Mn pairs at 4.85 Å that are opposed in this order have a mean cosine of −0.42. The gain is under twice what the fit misses its own energies by, so it doesn't show which state is really lower.", "In a classical Monte Carlo (UppASD) the cooled state orders at 2.1 K, against 4.7 K in mean field. That state isn't the collinear order that was calculated, but is nearly level with it and has no net moment either, so its temperatures are taken for the crystal's."]}, "run_times": {"this_property": ["r²SCAN+U single point, 16 runs (spin-polarised): from 11 s (16 atoms, 48 k-points) to 19 s (32 atoms, 24 k-points) on 16 vCPUs (AMD EPYC), summing to 3.9 min.", "r²SCAN+U single point (16 atoms, 48 k-points, spin-polarised): 25 s on 4 vCPUs (AMD EPYC).", "UppASD, classical Heisenberg Monte Carlo temperature scan with the model's ground state (4 spins and 28 couplings per cell, supercells of some thousands of spins): 95 s on 16 vCPUs (AMD EPYC).", "Together these used 90 vCPU-minutes."]}}